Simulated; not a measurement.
{"formula": "Ti3Ni2Si4", "space_group": "C2/m", "property": "optical response and colour of a metal", "method": {"name": "r²SCAN", "program": "dft", "known_error": "In our tests on 21 metals, its reflectance near 633 nm missed the measured one by 4 percentage points in the median, but by 19 to 28 in copper, TiN and AuAl₂, and in an earlier test by 38 in VN."}, "notes": ["The spectrum is that of independent particles, without local fields or spin–orbit coupling. The free electrons' damping isn't calculated, but taken as 0.1 eV. The transitions between bands are smeared by 0.1 eV, and their lifetimes, which would smooth peaks and dips, are left out.", "A reflectance is a flat surface's at normal incidence, and the colour is that of its mirror reflection in daylight. They and ε are means over polarisations. The film is free-standing and has that mean ε, and the sunlight is AM1.5G. The sphere is far smaller than the wavelength, and a value for a range is a mean over photon energy.", "The lowest plasmon is taken as the first energy at which ε₁ rises through zero with an ε₂ under 2, or under 5 if that zero is sharp. The strongest peak of energy loss can lie far higher. Over 8 eV ε₁ often grazes zero, so the plasmon can be many eV wide, and another zero could have counted. Its energy hasn't been tested against measurement."], "structure": {"cell": {"a": 9.265, "b": 3.838, "c": 7.352, "beta": 111.32}, "sites": [["Ti", "2a", 0, 0, 0], ["Ti", "4i", 0.3679, 0, 0.3092], ["Ni", "4i", 0.3319, 0, 0.6663], ["Si", "4i", 0.0879, 0, 0.4111], ["Si", "4i", 0.2818, 0, 0.9332]], "relaxed_in": "r²SCAN", "starting_structure": "a calculated one from the Alexandria database"}, "values": {"unscreened_plasma_energy_of_free_electrons_eV": 2.6, "least_unscreened_plasma_energy_over_polarisations_eV": 2.19, "polarisation_of_plasmon_and_onset": "in the direction in which the crystal conducts best", "lowest_plasmon_eV": 19.19, "interband_onset_eV": null, "reflectance_percent": {"450 nm": 45, "550 nm": 47, "633 nm": 50, "650 nm": 50}, "permittivity_at_633_nm": {"ε1": 3.0, "ε2": 19}, "interband_ε2": {"0.5 eV": 60, "0.75 eV": 42, "1 eV": 33, "1.25 eV": 29, "1.5 eV": 24, "2 eV": 18, "3 eV": 14, "5 eV": 12}, "colour_CIELAB": {"L*": 75, "a*": 1, "b*": 3, "C*": 3}, "sunlight_absorbed_by_an_opaque_piece_percent": 46, "daylight_through_a_10_nm_film_percent": 26, "width_of_hyperbolic_range_eV": 0.0, "absorption_of_a_small_sphere_in_water_um2_per_um3": {"400 to 700 nm": 14, "700 to 1350 nm": 5.3}, "mean_interband_ε2_from_800_to_2500_nm": 36}, "ground_state": {"method": "r²SCAN", "program": "dft", "energy_above_hull_meV_per_atom": 59, "magnetic_order": "none"}, "notes_on_the_results": {"notes": ["The free electrons' plasma energy is 2.60 eV (3.2 at 38° from a, 2.2 at 16° from c and 2.2 along b). The plasmon is given for light polarised in the direction in which the crystal conducts best. That polarisation's ε₁ first rises through zero at 1.48 eV, but with an ε₂ of 18 that is too damped to count as a plasmon. The lowest zero that is sharp, or has little loss, is the plasmon at 19.19 eV.", "For light polarised in the direction in which the crystal conducts best, the ε₂ of the transitions between bands is already over 1 at 0.3 eV, the lowest energy that is looked at, so no onset is given. A clear window, in which it stays under 1 just above the plasmon, is looked for only where the plasmon lies under 5 eV.", "At 633 nm, by axis, ε is −0.41 + 21i along c, 3.6 + 16i perpendicular to the bc plane and 5.7 + 19i along b. Depending on the polarisation, the reflectance runs from 46 to 55%, a contrast of 9 points.", "The absorption of a small sphere of it in water has no strong, clear peak between 0.5 and 5 eV, but rises to 40 μm² per μm³ by 5 eV. The sphere's plasmon needs ε₁ near −3.5 and a small ε₂.", "From 0.3 eV, the lowest energy that is looked at, to 1.51 eV, ε₁ is negative for one polarisation and positive for another, and that is the widest of several such stretches. But to count as hyperbolic it has to be larger in size than ε₂ in both, and no such range is 0.05 eV wide. Within that stretch it comes nearest at 0.74 eV, where ε is −19 + 50i nearly perpendicular to the bc plane and 18 + 46i along b."]}, "run_times": {"this_property": ["r²SCAN single point with independent-particle optics (9 atoms, 576 k-points, 144-point k-mesh for the optics, 109 bands, k·p interpolation between the k-points): 29 s on 16 vCPUs (AMD EPYC)."]}}